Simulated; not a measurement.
{"material": "amorphous Dy₂Zr₂O₇ on monolayer MoS₂", "family": "amorphous insulators on monolayer channels", "design": {"channel": "MoS2", "host": "Zr", "guest": "Dy", "share": 0.5, "nitrogen": 0}, "what": "band alignment of amorphous Dy₂Zr₂O₇ and monolayer MoS₂, as the mean of 16 stacks", "method": "A stack is periodic, with one perfect trigonal prismatic sheet of 12 formula units between the two faces of a film of the insulator. The film was melted and quenched alone by the learned potential PET-MAD, with every mass set to 25 u, and four hydrogens on each face, which extra anions balance (two H₂O in an oxide). Restraints kept it within 21 Å, the anions apart, and each hydrogen on an anion near its face. That potential, with D3's dispersion, laid the sheet on the film and set the stack's height. Then r²SCAN+rVV10 relaxed its atoms for up to about eight steps at Γ, and r²SCAN at one other k-point lined up the sheet and the film's middle by the potentials at their atoms. The insulator's edges are medians over 6 cells of the glass alone, which PET-MAD quenched and r²SCAN relaxed. They are from PBE0 with 1/ε∞ of exact exchange, in one snapshot of PET-MAD's zero-point and 300 K vibrations. The sheet is cut from the 2H crystal, as r²SCAN+rVV10 relaxes that. Its edges are the free sheet's in HSE06, each moved as spin–orbit coupling moves r²SCAN's. The code is our DFT code, but for the crystal, the spin–orbit shifts and the glass's ε∞, which are VASP's. The optical permittivity is from r²SCAN in VASP.", "check_against_measurements": {"summary": "This method failed its check, against 20 barriers for holes by photoemission on MoS₂ and WS₂ of one or more layers. A change of insulator was 1.31 eV off (root mean square), where 0.5 was allowed and predicting no change gives 1.28. The values were 1.0 eV off, and the worst, one each of TiO₂ and ZnO, 2.5 eV. Three changes of channel on silica were 0.95 eV off, against 0.57. Six conduction edges by internal photoemission were from 0.4 eV too low to 1.4 eV too high. These figures are from before hydrogen was tethered to the anions in the melt. The channel's gap, which the barrier for electrons subtracts, is unchecked, as are the density, the permittivity and the bonds.", "properties": {}}, "known_limit": "Where our DFT code holds a lanthanide's 4f shell in the core, it uses pslibrary's PAW files with an added f projector. That projector was set by agreement with VASP, so a repeat in VASP isn't wholly independent.", "caveats": ["The barriers rest on the dipoles of the film's faces, which the potential and the assumed amount of hydrogen set, and the standard errors leave that out. The potential feels no long-range field, and nothing keeps a film unpolarised. So a stack's barriers are for the film's middle, between faces whose own can differ by 2 eV. An insulator that is grown on a sheet may meet it quite differently, and its screening of the sheet's gap isn't included.", "A stack has a gap if r²SCAN gives it over 0.3 eV at its one k-point. The others are averaged in, and the mean is unsound if they are the majority.", "The learned potential treated Dy as Y. DFT has Dy with its 4f shell in the core, so the edges leave out any 4f levels.", "By our own rule, a cell is partly crystallised if its cations' strongest Bragg peak is over half a perfect crystal's. Glassy ones have 0.15 to 0.4 of it, and some lie between.", "The hybrid's gaps of these glasses can miss those of real films by about 2 eV either way. Silica's is 9.9 eV against a measured 8.9 (Afanas'ev and Stesmans, 2000).", "The quick quench leaves defects in some films, such as molecules of water, or silicon with under four anions."], "against_photoemission": "This very pair wasn't compared. In the check's ZrO₂ on monolayer MoS₂, the barrier for holes is 1.51 eV below one group's measured value. In the check's ZrO₂ on multilayer MoS₂, the barrier for holes is 0.23 eV above one group's measured value. Those two groups' measurements conflict by about 1.7 eV, once the calculated change with thickness is allowed for. This design may miss by another amount.", "percent_of_stacks_with_a_gap": 100.0, "channel_gap_ev": 2.088, "values": {"electron_barrier_ev": 2.941, "hole_barrier_ev": 0.747, "insulator_gap_ev": 5.776, "density_g_cm3": 6.691, "optical_permittivity": 4.094}, "standard_errors_of_sampling": {"electron_barrier_ev": 0.104, "hole_barrier_ev": 0.1, "insulator_gap_ev": 0.086, "density_g_cm3": 0.066, "optical_permittivity": 0.023}, "standard_deviation_between_stacks_ev": 0.335, "with_the_glass_edges_from": {"r2scan": {"electron_barrier_ev": 2.328, "hole_barrier_ev": -0.158}, "hse06": {"electron_barrier_ev": 2.694, "hole_barrier_ev": 0.524}, "dielectric_dependent_pbe0_at_rest": {"electron_barrier_ev": 3.037, "hole_barrier_ev": 0.891}}, "partly_crystallised_but_counted_with_the_rest": {"stacks": "5 of 16", "cells_of_the_glass": "0 of 6"}, "estimate_for_four_sheets": {"how": "No such stack was calculated. Four free sheets' edges are placed by the potentials at their outermost sheet's atoms, in the monolayer's line-up. They are from a 6×6 k-mesh, which can widen the gap by about 0.1 eV.", "electron_barrier_ev": 2.949, "hole_barrier_ev": 1.287, "channel_gap_ev": 1.541}, "definitions": "The barrier for holes is the channel's valence edge less the insulator's, and that for electrons is the insulator's conduction edge less the channel's. By our own rule, the glass's valence edge passes over one filled level for every 20 anions, which in oxides usually puts it 0.2 to 0.7 eV under the highest, and with nitrogen can put it further. Its conduction edge passes over up to as many empty levels that are spread over fewer than ten atoms.", "run_times": ["r²SCAN and HSE06 on the channel in our DFT code, 2 runs (3 to 12 atoms): 8 to 30 s each on 16 vCPUs (AMD EPYC, Intel Xeon).", "melt, quench and vibrations of the glass with PET-MAD, 6 runs (99 atoms): 1,645 to 2,192 s each on 4 vCPUs (AMD EPYC).", "r²SCAN relaxation of the glass in our DFT code, 6 runs (99 atoms): 100 to 491 s each on 16 vCPUs (AMD EPYC, Intel Xeon).", "levels of the glass in our DFT code, once with HSE06 and twice with dielectric-dependent PBE0, 6 runs (99 atoms): 226 to 477 s each on 16 vCPUs (AMD EPYC, Intel Xeon).", "melt and quench of the film with PET-MAD, 16 runs (122 atoms): 630 to 2,782 s each on 4 vCPUs (AMD EPYC, Intel Xeon).", "relaxation of the sheet on the film with PET-MAD and D3, 16 runs (158 atoms): 476 to 1,164 s each on 4 vCPUs (AMD EPYC).", "r²SCAN+rVV10 relaxation of the stack in our DFT code, 16 runs (158 atoms): 69 to 206 s each on 16 vCPUs (AMD EPYC, Intel Xeon)."]}